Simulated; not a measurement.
{"formula": "GdCrB4", "space_group": "Pbam", "property": "magnetic moments under pressure", "method": {"name": "r²SCAN, from cells of slightly less and more volume with the shape and atoms relaxed, at 0 K", "program": "dft", "known_error": "In our tests of r²SCAN on three strongly magnetic metals, the net moment's fall with pressure was within 12% of the measured one in two of them, but three times too small in YFe₂, and in 29 crystals whose d ln m/d ln V was 1 or more, another meta-GGA found no magnetic order in half, and typically differed by a factor of two in the rest."}, "notes": ["The remaining notes are on the crystal's structure and ground state.", "r²SCAN can give a metal moments that are too large, or that the real one lacks, and can choose the wrong order."], "caution": "The crystal's structure or ground state is in some doubt; see the notes after the results.", "structure": {"cell": {"a": 5.974, "b": 11.537, "c": 3.484}, "sites": [["Gd", "4g", 0.1237, 0.1514, 0], ["Cr", "4g", 0.126, 0.4174, 0], ["B", "4h", 0.025, 0.6905, 0.5], ["B", "4h", 0.1125, 0.5463, 0.5], ["B", "4h", 0.1388, 0.9677, 0.5], ["B", "4h", 0.219, 0.8158, 0.5]], "relaxed_in": "r²SCAN", "starting_structure": "a calculated one from the Materials Project"}, "values": {"log_moment_slope_with_log_volume": 0.51, "hydrostatic_bulk_modulus_GPa": 197}, "ground_state": {"method": "r²SCAN", "program": "dft", "energy_above_hull_meV_per_atom": 0, "magnetic_order": "antiferromagnetic", "kind_of_order_is_decided_in_this_method": false}, "notes_on_the_results": {"notes": ["With 2% less and more volume (steps of 0.02 in ln V), and the shape and atoms relaxed, in the same magnetic order, the pressure changes by +4.10 and −3.78 GPa, which is a bulk modulus of 197 GPa. Each 1% of volume changes a by 0.30%, b by 0.30% and c by 0.40%.", "The integral of the spin density's size, which is 1.55 μB per atom, changes by −1.03% when squeezed and by +1.02% when stretched, so d ln m/d ln V is 0.51.", "The remaining notes are on the crystal's structure and ground state.", "The magnetic order is undecided, since the lowest states are too close to rank with confidence."]}, "run_times": {"this_property": ["r²SCAN relaxation in a fixed cell, 6 runs (24 atoms, 360 k-points, spin-polarised): from 67 s (2 steps) to 1.9 min (4 steps) on 16 vCPUs (AMD EPYC), summing to 8.3 min."]}}